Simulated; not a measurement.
{"formula": "Ca2IrSn2", "space_group": "C2/m", "property": "Mössbauer parameters", "of": {"nucleus": "193Ir"}, "method": {"name": "r²SCAN", "program": "dft", "known_error": "These runs use's own PAW data, which differ from the ground state's."}, "notes": ["Spin–orbit coupling is left out, which can move the gradients at and beside Ir and Sn. In our tests it moved some heavy elements' by next to nothing, and Bi's in Bi₂Se₃ by over half."], "structure": {"cell": {"a": 11.152, "b": 4.575, "c": 11.128, "beta": 116.39}, "sites": [["Ca", "4i", 0.0042, 0, 0.1688], ["Ca", "4i", 0.1871, 0, 0.6172], ["Ir", "4i", 0.2818, 0, 0.1631], ["Sn", "4i", 0.3336, 0, 0.9442], ["Sn", "4i", 0.4814, 0, 0.622]], "relaxed_in": "r²SCAN", "starting_structure": "a calculated one from the Open Quantum Materials Database"}, "values": {"sites": {"Ir": {"isomer_shift_mm_per_s": 0.15, "quadrupole_splitting_mm_per_s": 2.54, "Vzz_1e21_V_per_m2": 16.1, "asymmetry": 0.37, "Vzz_axis": "towards a neighbouring Sn"}}}, "ground_state": {"method": "r²SCAN", "program": "dft", "energy_above_hull_meV_per_atom": 2, "magnetic_order": "none"}, "notes_on_the_results": {"notes": ["The parameters are for atoms at rest. Velocities are for the γ ray of 73 keV. The splitting has the sign of eQVzz, for the ground level's tabulated quadrupole moment Q of +751 mb (Stone, IAEA, INDC(NDS)-0833, 2021).", "By Löwdin's projections in the DFT code, Ir's d orbitals hold 8.26 electrons, and dxy + dx²−y² − (dxz + dyz)/2 − dz² is −0.09, with z along the axis of Vzz. These counts move charge from anions to cations, so they compare only between sites with like neighbours, and to about 0.03 electron. A positive imbalance makes Vzz more positive, but uneven p orbitals, which aren't counted, often outweigh it.", "The isomer shift is against Ir metal, from the density at the nucleus by a straight line that is fitted to the measured shifts of 7 sites. So few sites make the known error itself unsure, and five of them are complex ions, which we calculated in salts of our own choice."]}, "run_times": {"this_property": ["r²SCAN single point with electric field gradients (10 atoms, 1,620 k-points): 40 s on 16 vCPUs (Intel Xeon).", "r²SCAN single point with electric field gradients on a coarser k-mesh as a check (10 atoms, 864 k-points): 2.0 min on 4 vCPUs (Intel Xeon).", "r²SCAN single point (10 atoms, 450 k-points): 18 s on 16 vCPUs (AMD EPYC).", "Together these used 23 vCPU-minutes."]}}